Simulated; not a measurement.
{"series": "Responses to fields and strains: HfO2 with 2n Gd on cation sites and n anion vacancies, in a cell of 32 formula units, as a (001) film at 0% strain", "what_changes": "the number n", "about": "These values are gathered from the members' own records, and the series may have further members that aren't given here. A pair of members is compared in the methods that have both. The methods disagree on it if two put it in opposite orders, each by more than any stated margin, and it's otherwise too close to tell if one is within that margin. Signs are counted likewise. A percentage is null where the mean size is within the margin. Agreement between methods doesn't show that they're right.", "quantities": [{"quantity": "the polar phase's static permittivity normal to the film", "methods_and_checks": ["DFT, for one domain at 0 K, from structures that the learned potential PET-MAD proposed. Each functional has its own relaxations. Against measurements, the static permittivity of stress-free cells in r²SCAN+rVV10 had errors of −31 to +145% (8 values) in HfO2 and its alloys and −11 to +27% (6 values) in ZrO2 and its alloys."], "members": [{"member": "n = 0 (Hf32O64)", "r²SCAN+rVV10": 21.3, "r²SCAN": 22.0, "PBEsol": 22.2, "LDA": 20.9}, {"member": "n = 1 (Hf30Gd2O63)", "r²SCAN+rVV10": 22.3, "r²SCAN": 23.0, "PBEsol": 23.3, "LDA": 22.0}, {"member": "n = 2 (Hf28Gd4O62)", "r²SCAN+rVV10": 24.2, "r²SCAN": 24.1, "PBEsol": 25.8, "LDA": 24.4}], "agreement": {"margin": 0.2, "all methods": {"on_each_member's_sign": {"agree": 3, "disagree": 0}, "on_each_pair's_order": {"agree": 3, "disagree": 0}}, "r²SCAN against r²SCAN+rVV10": {"on_each_member's_sign": {"agree": 3, "disagree": 0}, "on_each_pair's_order": {"agree": 3, "disagree": 0}, "mean_difference": 0.433, "mean_absolute_difference_as_percent_of_the_mean_size": 2.2, "mean_absolute_difference_in_changes_between_members_as_percent_of_their_mean_size": 27.6}, "PBEsol against r²SCAN+rVV10": {"on_each_member's_sign": {"agree": 3, "disagree": 0}, "on_each_pair's_order": {"agree": 3, "disagree": 0}, "mean_difference": 1.17, "mean_absolute_difference_as_percent_of_the_mean_size": 5.2, "mean_absolute_difference_in_changes_between_members_as_percent_of_their_mean_size": 24.1}, "LDA against r²SCAN+rVV10": {"on_each_member's_sign": {"agree": 3, "disagree": 0}, "on_each_pair's_order": {"agree": 3, "disagree": 0}, "mean_difference": -0.167, "mean_absolute_difference_as_percent_of_the_mean_size": 1.3, "mean_absolute_difference_in_changes_between_members_as_percent_of_their_mean_size": 20.7}}}, {"quantity": "the polar phase's e33, in C/m²", "methods_and_checks": ["DFT, for one domain at 0 K, from structures that the learned potential PET-MAD proposed. Each functional has its own relaxations. Signs are for an axis along the polarisation, as counted from the fluorite structure. This quantity wasn't checked against measurements in HfO2 or ZrO2."], "members": [{"member": "n = 0 (Hf32O64)", "r²SCAN+rVV10": -1.4, "r²SCAN": -1.28, "PBEsol": -1.34, "LDA": -1.47}, {"member": "n = 1 (Hf30Gd2O63)", "r²SCAN+rVV10": -1.42, "r²SCAN": -1.28, "PBEsol": -1.32, "LDA": -1.47}, {"member": "n = 2 (Hf28Gd4O62)", "r²SCAN": -0.85, "PBEsol": -0.78, "LDA": -0.94}]}, {"quantity": "the polar phase's d33 with its plane clamped, in pm/V", "methods_and_checks": ["DFT, for one domain at 0 K, from structures that the learned potential PET-MAD proposed. Each functional has its own relaxations. Signs are for an axis along the polarisation, as counted from the fluorite structure. This quantity wasn't checked against measurements in HfO2 or ZrO2."], "members": [{"member": "n = 0 (Hf32O64)", "r²SCAN+rVV10": -3.42, "r²SCAN": -3.11, "PBEsol": -3.42, "LDA": -3.64}, {"member": "n = 1 (Hf30Gd2O63)", "r²SCAN+rVV10": -3.7, "r²SCAN": -3.32, "PBEsol": -3.58, "LDA": -3.85}, {"member": "n = 2 (Hf28Gd4O62)", "r²SCAN": -2.15, "PBEsol": -1.87, "LDA": -2.3}]}, {"quantity": "the tetragonal phase's static permittivity normal to the film, with its fourfold axis in the film's plane", "methods_and_checks": ["DFT, for one domain at 0 K, from structures that the learned potential PET-MAD proposed. Each functional has its own relaxations. Against measurements, the static permittivity of stress-free cells in r²SCAN+rVV10 had errors of −31 to +145% (8 values) in HfO2 and its alloys and −11 to +27% (6 values) in ZrO2 and its alloys."], "members": [{"member": "n = 0 (Hf32O64)", "r²SCAN+rVV10": 127.6, "r²SCAN": 194.8, "PBEsol": 144.3, "LDA": 93.1}, {"member": "n = 1 (Hf30Gd2O63)", "note": "In every method the tetragonal cell has distorted with the cell's own period, and only 15 to 30% of the Hf and Zr that could have eight bonds keep them. That can halve its permittivity.", "r²SCAN+rVV10": 30.3, "r²SCAN": 30.6, "PBEsol": 32.9, "LDA": 32.3}, {"member": "n = 2 (Hf28Gd4O62)", "note": "In every method the tetragonal cell has distorted with the cell's own period, and only 10 to 33% of the Hf and Zr that could have eight bonds keep them. That can halve its permittivity.", "r²SCAN": 28.6, "PBEsol": 29.4, "LDA": 29.8}]}, {"quantity": "the monoclinic phase's static permittivity normal to the film, with its long axis (when stress-free) along the film's normal and its twofold axis in the film's plane", "methods_and_checks": ["DFT, for one domain at 0 K, from structures that the learned potential PET-MAD proposed. Each functional has its own relaxations. Against measurements, the static permittivity of stress-free cells in r²SCAN+rVV10 had errors of −31 to +145% (8 values) in HfO2 and its alloys and −11 to +27% (6 values) in ZrO2 and its alloys."], "members": [{"member": "n = 0 (Hf32O64)", "r²SCAN+rVV10": 14.5, "r²SCAN": 14.9, "PBEsol": 15.2, "LDA": 14.5}, {"member": "n = 1 (Hf30Gd2O63)", "r²SCAN+rVV10": 14.7, "r²SCAN": 15.1, "PBEsol": 15.4, "LDA": 14.6}, {"member": "n = 2 (Hf28Gd4O62)", "r²SCAN+rVV10": 15.1, "r²SCAN": 15.5, "PBEsol": 15.8, "LDA": 15.0}], "agreement": {"margin": 0.2, "all methods": {"on_each_member's_sign": {"agree": 3, "disagree": 0}, "on_each_pair's_order": {"agree": 2, "disagree": 0, "too_close_to_tell": 1}}, "r²SCAN against r²SCAN+rVV10": {"on_each_member's_sign": {"agree": 3, "disagree": 0}, "on_each_pair's_order": {"agree": 2, "disagree": 0, "too_close_to_tell": 1}, "mean_difference": 0.4, "mean_absolute_difference_as_percent_of_the_mean_size": 2.7, "mean_absolute_difference_in_changes_between_members_as_percent_of_their_mean_size": 0.0}, "PBEsol against r²SCAN+rVV10": {"on_each_member's_sign": {"agree": 3, "disagree": 0}, "on_each_pair's_order": {"agree": 2, "disagree": 0, "too_close_to_tell": 1}, "mean_difference": 0.7, "mean_absolute_difference_as_percent_of_the_mean_size": 4.7, "mean_absolute_difference_in_changes_between_members_as_percent_of_their_mean_size": 0.0}, "LDA against r²SCAN+rVV10": {"on_each_member's_sign": {"agree": 3, "disagree": 0}, "on_each_pair's_order": {"agree": 2, "disagree": 0, "too_close_to_tell": 1}, "mean_difference": -0.0667, "mean_absolute_difference_as_percent_of_the_mean_size": 0.5, "mean_absolute_difference_in_changes_between_members_as_percent_of_their_mean_size": 16.7}}}]}